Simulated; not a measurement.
{"formula": "Ba2PbNpO6", "space_group": "C2/m", "property": "relaxed structure and formation energy", "method": {"name": "r²SCAN", "program": "dft", "known_error": "On compounds of Pa to Cm in our tests, with or without rVV10, it missed over 50 measured formation enthalpies by 0.07 to 0.08 eV per atom and 147 volumes by 2.2% on average."}, "notes": ["A learned potential took the relaxation's first steps, and DFT finished it. No distortion of lower symmetry was looked for, except any that an order of spins or orbitals brings, so the crystal may be unstable against one.", "The values with spin–orbit coupling rest on a further run, with no atom moved and the spins started along c. All the others leave it out. With Pa to Cm we haven't tested the coupling's effect on the formation energy against measurement, and it can differ much between functionals and between programs.", "The hull is built from a list of measured and predicted phases of these elements, in the same method. Most of those were relaxed by a learned potential and then loosely by DFT, which in a few left the potential's cell as it was.", "In our tests the cohesive energies of Th to Cm missed by up to 1 eV per atom.", "Without spin–orbit coupling, which lowers free atoms of Tl, Pb, Bi and Po, the cohesive energy is too high.", "A label such as O1 counts that element's sites, in the structure's order.", "Through its 9 O, Ba shares faces with 1 Ba, 1 Pb and 2 Np, edges with 4 Ba, 3 Pb and 1 Np, and corners with 6 Ba and 1 Np. Through its 6 O, Pb shares faces with 2 Ba, edges with 6 Ba, and corners with 6 Np. Through its 6 O, Np shares faces with 4 Ba, edges with 2 Ba, and corners with 2 Ba and 6 Pb.", "The formation energy is relative to bcc Ba, fcc Pb, α-Np and O₂ molecules.", "A partly filled 5f shell has several states in r²SCAN, and a calculation can end in one that is up to 0.1 eV per atom above the lowest, with another gap and another ranking of the magnetic orders.", "The moments on neptunium are the spins alone, without the orbital moment, which opposes the spin and is usually as large or larger. The real moments on neptunium, and their order, may be quite different, or they may vanish.", "Neptunium has no stable isotope, so this crystal is radioactive.", "Its gap is called direct or indirect in the zone of the magnetic cell, which is twice as large as the crystal's primitive cell and folds its bands. r²SCAN puts the filled 5f levels of neptunium too high and the empty ones too low, so the real gap may be much wider than r²SCAN's, as it was by 1.5 to 2 eV in our tests of three dioxides.", "With spin–orbit coupling a gap in r²SCAN is usually too narrow, so it needn't be nearer the real one than the gap without.", "r²SCAN can choose the wrong magnetic order, or give one to a crystal that really has none."], "values": {"formation_energy_eV_per_atom": -2.829, "energy_above_hull_meV_per_atom": 24, "cohesive_energy_eV_per_atom": 5.66, "band_gap_eV": 2.02, "gap_is_direct": true, "least_direct_gap_eV": 2.02, "density_g_per_cm3": 7.77, "volume_Å3_per_atom": 17.41, "magnetic_order": "antiferromagnetic", "kind_of_order_is_decided_in_this_method": true, "net_moment_μB_per_formula_unit": 0.0, "formation_energy_with_spin_orbit_eV_per_atom": -2.825, "band_gap_with_spin_orbit_eV": 1.68, "dimensions_of_bonding": 3, "is_polar": false, "nearest_neighbours_Å": {"Np–O": 2.07, "Pb–O": 2.48, "Ba–O": 2.66}, "neighbours": {"Ba": "9 O (5 at 2.66 to 2.79 and 4 at 3.19 to 3.47 Å) [3 more O at 3.60 to 3.70 Å]", "Pb": "6 O (4 at 2.48 and 2 at 2.51 Å) [PbO₆ octahedron, angles 85 to 95°]", "Np": "6 O at 2.07 Å [NpO₆ octahedron]", "O1": "1 Np at 2.07 Å, 1 Pb at 2.51 Å and 3 Ba (1 at 2.66 and 2 at 3.19 Å)", "O2": "1 Np at 2.07 Å, 1 Pb at 2.48 Å and 3 Ba (1 at 2.75, 1 at 2.79 and 1 at 3.47 Å)"}, "shortest_distances_of_other_pairs_Å": {"Ba–Np": 3.77, "Ba–Pb": 3.82}, "lowest_mixture_of_other_formulas": [{"formula": "Ba2NpO5", "space_group": "C2/c", "share_of_atoms": 0.8, "formation_energy_eV_per_atom": -3.254, "structure_is_from": "Alexandria"}, {"formula": "PbO", "space_group": "P4/nmm", "share_of_atoms": 0.2, "formation_energy_eV_per_atom": -1.248, "structure_is_from": "the Materials Project"}], "energy_above_that_mixture_meV_per_atom": 24}, "structure": {"cell": {"a": 10.768, "b": 6.217, "c": 6.346, "beta": 124.96}, "sites": [["Ba", "4i", 0.2484, 0, 0.736], ["Pb", "2a", 0, 0, 0], ["Np", "2d", 0, 0.5, 0.5], ["O", "4i", 0.2774, 0, 0.1821], ["O", "8j", 0.0554, 0.2679, 0.3321]], "relaxed_in": "r²SCAN", "before_relaxation": {"source": "a calculated one from the Alexandria database", "space_group": "C2/m", "cell": {"a": 10.878, "b": 6.287, "c": 6.395, "beta": 124.83}, "sites": [["Ba", "4i", 0.2482, 0, 0.7343], ["Pb", "2a", 0, 0, 0], ["Np", "2d", 0, 0.5, 0.5], ["O", "4i", 0.2786, 0, 0.1832], ["O", "8j", 0.0555, 0.2686, 0.3325]]}}, "notes_on_the_results": {"notes": ["Another structure of this formula, one built by analogy with a form of Ba₂PbPuO₆, in space group Fm-3m, lies 65 meV per atom above the crystal."]}, "run_times": {"relaxation_and_ground_state": ["The learned potential PET-OMat, first guess at the structure, which DFT may not use (10 atoms): 9 s on 4 vCPUs (AMD EPYC).", "r²SCAN single point, 9 runs: from 17 s (10 atoms, 60 k-points, light settings) to 81 s (20 atoms, 36 k-points, spin-polarised, light settings) on 4 vCPUs (Intel Xeon), summing to 6.7 min.", "r²SCAN single point, 10 runs (spin-polarised): from 21 s (10 atoms, 60 k-points) to 51 s (20 atoms, 108 k-points) on 16 vCPUs, summing to 5.6 min.", "r²SCAN relaxation (10 atoms, 60 k-points, spin-polarised, 6 steps): 36 s on 16 vCPUs (Intel Xeon).", "r²SCAN single point with band energies, 3 runs (20 atoms, spin-polarised): from 13 s (24 k-points, bands at 10 k-points) to 63 s (108 k-points, bands at 5 k-points) on 16 vCPUs, summing to 2.3 min.", "r²SCAN+SOC single point with band energies, 2 runs (20 atoms, 24 k-points): 1.9 min (bands at 10 k-points) and 5.5 min (with a search for the band edges over many further k-points) on 16 vCPUs (Intel Xeon).", "Together these used 4.7 vCPU-hours."]}}